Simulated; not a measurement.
{"formula": "Au2Ga3", "space_group": "P-3m1", "property": "plasma frequency and Fermi velocity", "method": {"name": "r²SCAN", "program": "The DFT code and BoltzTraP2 26.3.1", "known_error": "In our tests on 28 metals, its plasma frequencies missed the measured ones by 13% in the median and were mostly too high, most of all in the magnets Fe and FeSn, at 1.7 and 2.6 times the measured."}, "notes": ["BoltzTraP2 interpolated the bands from 696 irreducible k-points. The sums over the Fermi surface are at 300 K, without spin–orbit coupling. The plasma frequency is Drude's, unscreened. All electrons are taken to have one mean free path λ, which isn't calculated. Correlations that make electrons heavier are left out."], "values": {"plasma_frequency_eV": 7.89, "rms_fermi_velocity_1e5_m_per_s": 11.7, "resistivity_times_mean_free_path_1e-16_ohm_m2": 9.6, "lowest_plasma_frequency_eV": 7.34, "highest_plasma_frequency_eV": 8.15, "resistivity_times_mean_free_path_along_best_axis_1e-16_ohm_m2": 9.1, "resistivity_times_mean_free_path_along_worst_axis_1e-16_ohm_m2": 10.8}, "structure": {"cell": {"a": 4.254, "c": 6.05}, "sites": [["Au", "2d", "1/3", "2/3", 0.2089], ["Ga", "1a", 0, 0, 0], ["Ga", "2d", "1/3", "2/3", 0.6509]], "relaxed_in": "r²SCAN", "starting_structure": "a calculated one from the Alexandria database"}, "ground_state": {"method": "r²SCAN", "program": "dft", "energy_above_hull_meV_per_atom": 90, "magnetic_order": "none"}, "notes_on_the_results": {"notes": ["The plasma frequency is 8.15 eV in the ab plane and 7.34 along c, with a root mean square of 7.89. On their own k-mesh, these sums have 0.33 states per eV and atom at the Fermi level.", "The resistivity times λ is 9.10 × 10⁻¹⁶ Ω m² in the ab plane and 10.8 along c, with a harmonic mean of 9.60."]}, "run_times": {"this_property": ["r²SCAN single point with band energies, 4 runs (5 atoms, 486 k-points): from 12 s (bands at 101 k-points) to 16 s (bands at 320 k-points) on 4 vCPUs (AMD EPYC), summing to 58 s.", "r²SCAN single point with band energies (5 atoms, 486 k-points, bands at 696 k-points): 8 s on 16 vCPUs (AMD EPYC).", "BoltzTraP2, band interpolation and Boltzmann transport, 3 runs (5 atoms, 5 bands): from 10 s (101 irreducible k-points) to 12 s (696 irreducible k-points) on 4 vCPUs (AMD EPYC), summing to 33 s.", "Together these used 8.2 vCPU-minutes."]}}